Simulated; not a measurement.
{"formula": "Sc7AsS5", "space_group": "Cmcm", "property": "surface energy and work function", "of": {"face": "(0 0 1)", "terminations": ["S, with Sc at 0.75 Å and S at 1.56 Å beneath it as cut", "Sc, with S at 0.58 Å beneath it as cut"]}, "method": {"name": "r²SCAN on a slab", "program": "dft", "known_error": "In our r²SCAN tests on four faces of Fe and Ni, work functions were 0.25 to 1.0 eV too low, and Fe's mean surface energy matched measurement; other magnets' are untested."}, "notes": ["The slab was started in the crystal's magnetic order, and no other was tried at the face.", "The surface stress is rough: in our test on one face of a metal, it went from 0.8 to 1.9 N/m with the mesh and the thickness.", "The cut breaks 22.5 Sc–S (2.53 to 2.76 Å) and 13.5 Sc–Sc (3.59 to 3.65 Å) bonds per nm², for the two new faces together.", "The slab's two sides differ, so its energy and stress are their means, and any pair of numbers is in the order of the terminations.", "The slab is bare and stoichiometric. A learned potential (PET-OMat) chose its cut and starting positions, from which r²SCAN relaxed it, with its middle held. A reconstruction may have been missed, and no other thickness was tried."], "caution": "The crystal's structure or ground state is in some doubt; see the notes after the results.", "values": {"mean_surface_energy_J_per_m2": 1.04, "work_function_eV": [4.21, 3.14], "mean_tensile_surface_stress_averaged_over_directions_N_per_m": 0.7, "outer_atoms_move_out_from_slab_middle_A": [{"S": -0.04}, {"Sc": -0.43}]}, "structure": {"cell": {"a": 3.677, "b": 12.081, "c": 21.569}, "sites": [["Sc", "4c", 0, 0.4693, 0.25], ["Sc", "8f", 0, 0.0937, 0.6166], ["Sc", "8f", 0, 0.1853, 0.1782], ["Sc", "8f", 0, 0.3609, 0.5377], ["As", "4c", 0, 0.8072, 0.25], ["S", "4a", 0, 0, 0], ["S", "8f", 0, 0.2764, 0.0725], ["S", "8f", 0, 0.4511, 0.6436]], "relaxed_in": "r²SCAN", "starting_structure": "a calculated one from the Alexandria database", "slab": {"atoms": 26, "thickness_A": 21.6, "surface_cell": {"a": 3.68, "b": 6.31, "gamma": 73.1}}}, "ground_state": {"method": "r²SCAN", "program": "dft", "energy_above_hull_meV_per_atom": 9, "magnetic_order": "ferromagnetic", "kind_of_order_is_decided_in_this_method": false}, "notes_on_the_results": {"notes": ["Another cut of this face gives 1.15 J/m², as the mean of its two sides.", "Another cut of this face gives 1.02 J/m², as the mean of its two sides.", "Another cut of this face gives 1.11 J/m².", "The remaining notes are on the crystal's structure and ground state.", "The magnetic order is undecided, since a rougher run with opposed spins, which are slight within the atomic spheres, ended near or below parallel spins and wasn't followed up. DFT often gives a metal weak moments that the real one lacks, so this one's may not be real."]}, "run_times": {"this_property": ["The learned potential PET-OMat, first guess at the structure, which DFT may not use (26 atoms): 9 s on 4 vCPUs (AMD EPYC).", "The learned potential PET-OMat, screening and relaxations of candidate slabs, 4 runs: from 67 s (at most 96 atoms, 1 face) to 2.6 min (at most 96 atoms, 7 faces) on 16 vCPUs (AMD EPYC), summing to 7.4 min.", "r²SCAN relaxation in a fixed cell, 8 runs (spin-polarised, cell with vacuum): from 3.3 min (26 atoms, 60 k-points, 5 steps) to 13 min (52 atoms, 20 k-points, 10 steps) on 16 vCPUs (AMD EPYC), summing to 52 min.", "r²SCAN single point, 13 runs (spin-polarised): from 2.8 min (52 atoms, 45 k-points, cell with vacuum) to 20 min (52 atoms, 72 k-points, cell with vacuum) on 16 vCPUs (AMD EPYC), summing to 80 min.", "Together these used 37 vCPU-hours.", "These runs were for 8 cuts of its faces together."]}}